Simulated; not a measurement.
{"formula": "Na2MnTe3", "space_group": "C2/m", "property": "magnetic ground state among collinear orders", "method": {"name": "r²SCAN+rVV10", "program": "dft", "known_error": "On metals of V to Ni other than oxides and halides in our tests, it told rightly whether a magnet has a net moment or is an antiferromagnet in 82 of 96, made strong magnets' net moments 14% too large on average, and gave moments to 13 of 22 that have no magnetic order. Its competing phases and elements may have used any of our builds. Put on one zero, their energies agreed within 0.13 meV per atom in nine of ten, but about one magnetic run in fifty ended in another state."}, "notes": ["The moments are spins alone, and a site's is that within a sphere whose radius is about 0.4 of its atom's shortest bond.", "A label such as Te1 counts that element's sites, in the structure's order.", "The values with spin–orbit coupling rest on a further run, with no atom moved and the spins started along c. All the others leave it out.", "The polarisation is averaged over about 0.1 eV.", "r²SCAN+rVV10 can give a metal moments that are too large, or that the real one lacks, and can choose the wrong order."], "caution": "Some of these results are doubtful; see the notes after them.", "values": {"magnetic_order": "ferromagnetic", "kind_of_order_is_decided_in_this_method": true, "net_moment_μB_per_formula_unit": 3.0, "magnetisation_T": 0.21, "site_moments_μB": {"Mn": 3.71, "Te1": -0.14, "Te2": -0.18}, "spin_polarisation_at_fermi_level_percent": 100, "whole_band_gap_of_the_insulating_spin_eV": 1.47, "with_spin_orbit": {"sizes_of_spin_moments_μB": {"Mn": 3.73, "Te": 0.16}, "net_spin_moment_μB_per_formula_unit": 3.08}, "without_it_on_the_same_k_points": {"sizes_of_spin_moments_μB": {"Mn": 3.71, "Te": 0.17}, "net_spin_moment_μB_per_formula_unit": 3.0}, "list_of_orders": [{"order": "parallel spins", "energy_meV_per_magnetic_atom": 0}, {"order": "spins opposed in none of the Mn–Mn pairs at 4.19 Å, none at 4.22 Å and all at 7.64 Å", "energy_meV_per_magnetic_atom": 9.5}, {"order": "spins opposed in all of the Mn–Mn pairs at 4.19 Å, all at 4.22 Å and all at 7.64 Å", "energy_meV_per_magnetic_atom": 11.7}, {"order": "spins opposed in all of the Mn–Mn pairs at 4.19 Å, all at 4.22 Å and none at 7.64 Å", "energy_meV_per_magnetic_atom": 12.9}]}, "structure": {"cell": {"a": 7.276, "b": 12.603, "c": 7.664, "beta": 108.79}, "sites": [["Na", "2a", 0, 0, 0], ["Na", "2d", 0, 0.5, 0.5], ["Na", "4g", 0, 0.3498, 0], ["Mn", "4h", 0, 0.1674, 0.5], ["Te", "4i", 0.1983, 0, 0.7111], ["Te", "8j", 0.2391, 0.189, 0.2899]], "relaxed_in": "r²SCAN+rVV10", "starting_structure": "a calculated one from the Alexandria database"}, "ground_state": {"method": "r²SCAN+rVV10", "program": "dft", "energy_above_hull_meV_per_atom": 68}, "notes_on_the_results": {"notes": ["By their coarse meshes of k-points, the list's energies can be several meV off.", "This is the lowest state found from 11 collinear starts. The list's distances and energies, per Mn, are from rougher runs with fewer k-points, on the structure relaxed from parallel spins. With the two compared states relaxed and with the full k-points, the best other state lies 7.2 meV per Mn higher. The list leaves out further states, from +21 up.", "It is a half-metal, with its gap in the minority spin.", "Spin–orbit coupling takes the ground state's density of states at the Fermi level from 0.21 to 0.27 per eV per atom."]}}